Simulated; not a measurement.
{"formula": "C5H6MnN2O6", "space_group": "P2_1/c", "property": "band gap", "method": {"name": "HSE06, without phonons or spin–orbit coupling", "program": "dft"}, "notes": ["Excitations within a partly filled d shell can absorb light far below this gap.", "Coordinates of k are in the reciprocal axes of the conventional cell.", "The remaining notes are on the crystal's structure and ground state.", "r²SCAN+U+rVV10 can choose the wrong magnetic order, or give one to a crystal that really has none."], "structure": {"cell": {"a": 6.304, "b": 6.07, "c": 19.843, "beta": 91.52}, "sites": [["Mn", "4e", 0.0769, 0.1604, 0.2993], ["C", "4e", 0.1014, 0.6482, 0.3473], ["C", "4e", 0.1763, 0.5136, 0.4052], ["C", "4e", 0.2167, 0.5611, 0.4733], ["C", "4e", 0.2853, 0.1372, 1.001], ["C", "4e", 0.3473, 0.21, 0.0701], ["O", "4e", 0.0514, 0.5393, 0.2941], ["O", "4e", 0.0939, 0.6476, 0.8533], ["O", "4e", 0.2572, 0.6809, 0.1683], ["O", "4e", 0.3369, 0.0733, 0.1174], ["O", "4e", 0.3731, 0.1782, 0.2488], ["O", "4e", 0.4036, 0.0917, 0.5759], ["N", "4e", 0.2185, 0.1988, 0.8923], ["N", "4e", 0.2826, 0.2137, 0.4503], ["H", "4e", 0.1966, 0.7151, 0.4995], ["H", "4e", 0.2846, 0.6813, 0.6437], ["H", "4e", 0.3068, 0.5623, 0.1381], ["H", "4e", 0.3518, 0.0613, 0.4508], ["H", "4e", 0.3832, 0.1483, 0.2002], ["H", "4e", 0.5138, 0.1743, 0.2707]], "relaxed_in": "r²SCAN+U+rVV10 (U = 1.7 eV on Mn)", "starting_structure": "a measured one from the Crystallography Open Database"}, "values": {"band_gap_eV": 4.02, "gap_type": "direct", "valence_top_at": "zone-boundary point k = (0.5, 0, 0)", "conduction_bottom_at": "zone-boundary point k = (0.5, 0, 0)", "least_direct_gap_eV": 4.02, "sizes_of_the_largest_moments_within_atomic_spheres_μB": {"Mn": 4.25}}, "ground_state": {"method": "r²SCAN+U+rVV10", "program": "dft", "energy_above_hull_meV_per_atom": 146, "band_gap_eV": 2.86, "magnetic_order": "antiferromagnetic"}, "notes_on_the_results": {"on_the_method": {"known_error": "We have no test on such salts of divalent manganese, and in our tests on ten ionic halides without moments, to which it gave 4 to 6 eV, HSE06 was 1.1 to 2.6 eV narrower than the measured band gap."}}, "run_times": {"this_property": ["HSE06 single point with band energies (80 atoms, 12 k-points, bands at 6 k-points, spin-polarised): 93 s on 32 vCPUs (AMD EPYC)."]}}